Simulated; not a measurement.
{"formula": "Ag2HgIBr3", "space_group": "Cm", "property": "relaxed structure and formation energy", "method": {"name": "r²SCAN+rVV10", "program": "dft"}, "notes": ["A learned potential took the relaxation's first steps, and DFT finished it. No distortion of lower symmetry was looked for, except any that an order of spins or orbitals brings, so the crystal may be unstable against one.", "The values with spin–orbit coupling rest on a further run, with no atom moved. All the others leave it out.", "The hull is built from a list of measured and predicted phases of these elements, in the same method. Most of those were relaxed by a learned potential and then loosely by DFT, which in a few left the potential's cell as it was.", "In our tests the cohesive energies of 22 transition metals missed by 0.4 eV per atom on average, and a compound carries its elements' errors in proportion.", "A label such as Ag1 counts that element's sites, in the structure's order.", "Our list of phases has no other structure of this formula, so none was compared.", "r²SCAN+rVV10 puts Cu's and Ag's filled d levels too high, so such a compound's gap is typically 1 to 2 eV too narrow, and can close."], "caution": "Some of these results are doubtful; see the notes after them.", "values": {"formation_energy_eV_per_atom": -0.416, "energy_above_hull_meV_per_atom": 21, "cohesive_energy_eV_per_atom": 2.27, "band_gap_eV": 1.05, "gap_is_direct": false, "least_direct_gap_eV": 1.11, "density_g_per_cm3": 6.59, "volume_Å3_per_atom": 28.18, "magnetic_order": "none", "formation_energy_with_spin_orbit_eV_per_atom": -0.408, "band_gap_with_spin_orbit_eV": 1.03, "least_direct_gap_with_spin_orbit_eV": 1.06, "dimensions_of_bonding": 3, "is_polar": true, "nearest_neighbours_Å": {"Hg–Br": 2.6, "Ag–Br": 2.71, "Hg–I": 2.73}, "neighbours": {"Ag1": "4 Br (1 at 2.71, 1 at 2.78 and 2 at 3.07 Å) and 2 I at 3.01 Å [AgBr₄I₂ octahedron, uneven bonds, angles 85 to 95°]", "Ag2": "5 Br (1 at 2.79, 2 at 2.82 and 2 at 2.96 Å) and 1 I at 3.06 Å [AgBr₅I octahedron, angles 83 to 100°]", "Hg": "5 Br (1 at 2.60, 2 at 2.95 and 2 at 3.22 Å) and 1 I at 2.73 Å", "I": "1 Hg at 2.73 Å and 3 Ag (2 at 3.01 and 1 at 3.06 Å)", "Br1": "2 Ag at 2.78 and 2.79 Å and 2 Hg at 2.95 Å", "Br2": "1 Hg at 2.60 Å and 4 Ag (2 at 2.96 and 2 at 3.07 Å)", "Br3": "3 Ag (1 at 2.71 and 2 at 2.82 Å) and 2 Hg at 3.22 Å"}, "shortest_distances_of_other_pairs_Å": {"Ag–Ag": 3.37, "Ag–Hg": 3.6}, "lowest_mixture_of_other_formulas": [{"formula": "AgBr", "space_group": "Fm-3m", "share_of_atoms": 0.571, "formation_energy_eV_per_atom": -0.436, "structure_is_from": "the Materials Project"}, {"formula": "HgBr2", "space_group": "Cmc2_1", "share_of_atoms": 0.214, "formation_energy_eV_per_atom": -0.542, "structure_is_from": "the Materials Project"}, {"formula": "HgI2", "space_group": "Cmc2_1", "share_of_atoms": 0.214, "formation_energy_eV_per_atom": -0.332, "structure_is_from": "the Materials Project"}], "energy_above_that_mixture_meV_per_atom": 21}, "structure": {"cell": {"a": 14.117, "b": 4.303, "c": 7.018, "beta": 112.31}, "sites": [["Ag", "2a", 0, 0, 0], ["Ag", "2a", 0.2569, 0, 0.2447], ["Hg", "2a", 0.5274, 0, 0.547], ["I", "2a", 0.3798, 0, 0.7092], ["Br", "2a", 0.1455, 0, 0.8212], ["Br", "2a", 0.6262, 0, 0.3016], ["Br", "2a", 0.882, 0, 0.2272]], "relaxed_in": "r²SCAN+rVV10", "before_relaxation": {"source": "a calculated one from the Open Quantum Materials Database", "space_group": "P1", "cell": {"a": 6.242, "b": 6.248, "c": 7.584, "alpha": 113.46, "beta": 112.76, "gamma": 91.1}, "sites": [["Ag", "1a", 0, 0, 0], ["Ag", "1a", 0.2538, 0.758, 0.5056], ["Hg", "1a", 0.5039, 0.5017, 0.0052], ["I", "1a", 0.8647, 0.3681, 0.2764], ["Br", "1a", 0.1194, 0.138, 0.7452], ["Br", "1a", 0.3809, 0.8836, 0.2493], ["Br", "1a", 0.6246, 0.62, 0.745]]}}, "notes_on_the_results": {"notes": ["The crystal's relaxation moved far from the starting structure.", "The crystal's relaxation began in space group P1 with 7 atoms in the primitive cell, and ended within 0.03 Å of the higher symmetry of space group Cm.", "Through its 2 I and 4 Br, Ag1 shares a face with 1 Ag, edges with 2 Ag and 4 Hg, and corners with 6 Ag (Ag–Br/I–Ag 124 to 132°). Through its 1 I and 5 Br, Ag2 shares faces with 1 Ag and 1 Hg, edges with 2 Ag, and corners with 6 Ag (Ag–Br/I–Ag 124 to 132°) and 6 Hg. Through its 1 I and 5 Br, Hg shares a face with 1 Ag, edges with 4 Ag and 2 Hg, and corners with 6 Ag.", "The formation energy is relative to fcc Ag, solid Hg, solid I₂ and solid Br₂.", "No lower state came from starting with parallel or opposed spins.", "The band gap is indirect, from a point near k = (0.37, 0.12, 0.02) to Γ. At their nearest, the two edges' k-points lie 0.25 Å⁻¹ apart. The least direct gap lies at Γ. Here k is in the reciprocal axes of the conventional cell."], "on_the_method": {"known_error": "On compounds with a large volume per atom in our tests, it missed measured formation enthalpies by 0.06 eV per atom and volumes by 1.7% on average. Its competing phases and elements may have used any of our builds. Put on one zero, their energies agreed within 0.13 meV per atom in nine of ten, but about one magnetic run in fifty ended in another state."}}, "run_times": {"relaxation_and_ground_state": ["The learned potential PET-MAD, first guess at the structure, which DFT may not use (7 atoms): 12 s on 4 vCPUs (AMD EPYC).", "r²SCAN+rVV10 single point, 4 runs (7 atoms): from 11 s (36 k-points, light settings) to 27 s (45 k-points, spin-polarised) on 4 vCPUs (Intel Xeon), summing to 66 s.", "r²SCAN+rVV10 relaxation, 3 runs (7 atoms): from 14 s (48 k-points, 6 steps) to 41 s (210 k-points, 5 steps) on 16 vCPUs, summing to 93 s.", "r²SCAN+rVV10 single point with band energies (7 atoms, 48 k-points, bands at 179 k-points): 18 s on 16 vCPUs (Intel Xeon).", "r²SCAN+rVV10 single point with band energies, 2 runs (7 atoms, 48 k-points): 19 s (bands at 15 k-points) and 26 s (bands at 52 k-points) on 4 vCPUs (Intel Xeon).", "r²SCAN+rVV10+SOC single point with band energies (7 atoms, 36 k-points, bands at 15 k-points): 16 s on 16 vCPUs (Intel Xeon).", "Together these used 42 vCPU-minutes."]}}